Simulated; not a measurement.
{"formula": "NaLi2Sb", "space_group": "Fm-3m", "property": "Bader charges", "method": {"name": "r²SCAN, with Bader's analysis of the density", "program": "our DFT code", "known_error": "In our tests on over 100 crystals, our DFT code's and VASP's mean charges of an element differed by 0.01 e in the median, and by about 0.3 e at most, in perchlorates, where our DFT code's match a calculation with all the electrons."}, "notes": ["A Bader charge is not an oxidation state: in a salt it's usually smaller, and in an alloy it also counts how the atoms share the space.", "Our own script averages the atoms' charges, and gives any maximum of the density on a bond between two like atoms of a non-metal or metalloid to those atoms.", "The values leave out spin–orbit coupling.", "The remaining notes are on the crystal's structure and ground state.", "With spin–orbit coupling a gap in r²SCAN is usually too narrow, so it needn't be nearer the real one than the gap without."], "caution": "The crystal's structure or ground state is in some doubt; see the notes after the results.", "values": {"mean_charges_e": {"Na": 0.79, "Li": 0.86, "Sb": -2.51}, "mean_basin_volumes_Å3": {"Na": 9.8, "Li": 4.1, "Sb": 60.9}}, "structure": {"cell": {"a": 6.809}, "sites": [["Na", "4a", 0, 0, 0], ["Li", "8c", 0.25, 0.25, 0.25], ["Sb", "4b", 0.5, 0.5, 0.5]], "relaxed_in": "r²SCAN", "starting_structure": "a calculated one from the Materials Project"}, "ground_state": {"method": "r²SCAN", "program": "our DFT code", "energy_above_hull_meV_per_atom": 0, "magnetic_order": "none"}, "notes_on_the_results": {"notes": ["The remaining notes are on the crystal's structure and ground state.", "Without spin–orbit coupling, a narrow gap in r²SCAN of a compound of Sb, Te, Hg or Tl can be too wide as well as too narrow."]}, "run_times": {"this_property": ["Our DFT code, r²SCAN single point with Bader charges (4 atoms, 8×8×8 k-mesh): 2 s on 4 vCPUs (AMD EPYC)."]}}